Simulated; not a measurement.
{"formula": "SrPt3Al5", "space_group": "Cmcm", "property": "plasma frequency and Fermi velocity", "method": {"name": "r²SCAN", "program": "The DFT code and BoltzTraP2 26.3.1", "known_error": "In our tests on 28 metals, its plasma frequencies missed the measured ones by 13% in the median and were mostly too high, most of all in the magnets Fe and FeSn, at 1.7 and 2.6 times the measured."}, "notes": ["BoltzTraP2 interpolated the bands from 795 irreducible k-points. The sums over the Fermi surface are at 300 K, without spin–orbit coupling. The plasma frequency is Drude's, unscreened. All electrons are taken to have one mean free path λ, which isn't calculated. Correlations that make electrons heavier are left out."], "caution": "The crystal's structure or ground state is in some doubt; see the notes after the results.", "structure": {"cell": {"a": 4.117, "b": 12.863, "c": 12.734}, "sites": [["Sr", "4c", 0, 0.1616, 0.25], ["Pt", "4c", 0, 0.8822, 0.25], ["Pt", "8f", 0, 0.3893, 0.5386], ["Al", "4a", 0, 0, 0], ["Al", "8f", 0, 0.2003, 0.563], ["Al", "8f", 0, 0.4424, 0.1488]], "relaxed_in": "r²SCAN", "starting_structure": "a calculated one from the Alexandria database"}, "values": {"plasma_frequency_eV": 4.41, "rms_fermi_velocity_1e5_m_per_s": 6.22, "resistivity_times_mean_free_path_1e-16_ohm_m2": 17.4, "lowest_plasma_frequency_eV": 2.54, "highest_plasma_frequency_eV": 5.68, "resistivity_times_mean_free_path_along_best_axis_1e-16_ohm_m2": 11.1, "resistivity_times_mean_free_path_along_worst_axis_1e-16_ohm_m2": 40.4}, "ground_state": {"method": "r²SCAN", "program": "dft", "energy_above_hull_meV_per_atom": 36, "magnetic_order": "none"}, "notes_on_the_results": {"notes": ["The plasma frequency is 5.68 eV along a, 4.42 along c and 2.54 along b, with a root mean square of 4.41. On their own k-mesh, these sums have 0.36 states per eV and atom at the Fermi level.", "The resistivity times λ is 11.1 × 10⁻¹⁶ Ω m² along a, 17.4 along c and 40.4 along b, with a harmonic mean of 17.4.", "The remaining notes are on the crystal's structure and ground state.", "The crystal lies 36 meV per atom above another structure of this formula, one built by analogy with a form of CePt₃Al₅, in space group Pnma."]}, "run_times": {"this_property": ["r²SCAN single point with band energies, 7 runs (18 atoms, 180 k-points): from 15 s (bands at 54 k-points) to 43 s (bands at 795 k-points) on 16 vCPUs (AMD EPYC), summing to 3.1 min.", "BoltzTraP2, band interpolation and Boltzmann transport, 4 runs (18 atoms, 9 bands): from 5 s (54 irreducible k-points) to 8 s (795 irreducible k-points) on 4 vCPUs (AMD EPYC), summing to 24 s.", "Together these used 51 vCPU-minutes."]}}